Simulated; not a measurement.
{"formula": "In2PaBr6", "space_group": "P2_1/c", "property": "Bader charges", "method": {"name": "r²SCAN+rVV10, with Bader's analysis of the density", "program": "our DFT code", "known_error": "In our tests on over 100 crystals, our DFT code's and VASP's mean charges of an element differed by 0.01 e in the median, and by about 0.3 e at most, in perchlorates, where our DFT code's match a calculation with all the electrons."}, "notes": ["A Bader charge is not an oxidation state: in a salt it's usually smaller, and in an alloy it also counts how the atoms share the space.", "Our own script averages the atoms' charges, and gives any maximum of the density on a bond between two like atoms of a non-metal or metalloid to those atoms.", "The values leave out spin–orbit coupling.", "The remaining notes are on the crystal's structure and ground state.", "Few compounds of Pa have been made, so a missing competing phase is likelier than usual.", "A partly filled 5f shell has several states in r²SCAN, and a calculation can end in one that is up to 0.1 eV per atom above the lowest, with another gap and another ranking of the magnetic orders.", "r²SCAN puts the filled 5f levels of protactinium too high and the empty ones too low, so the real gap may be much wider than r²SCAN's, as it was by 1.5 to 2 eV in our tests of three dioxides.", "With spin–orbit coupling a gap in r²SCAN+rVV10 is usually too narrow, so it needn't be nearer the real one than the gap without.", "r²SCAN+rVV10 can choose the wrong magnetic order, or give one to a crystal that really has none."], "caution": "The crystal's structure or ground state is in some doubt; see the notes after the results.", "values": {"mean_charges_e": {"In": 0.76, "Pa": 2.3, "Br": -0.64}, "mean_basin_volumes_Å3": {"In": 30.7, "Pa": 20.4, "Br": 38.2}}, "structure": {"cell": {"a": 7.424, "b": 7.975, "c": 12.743, "beta": 124.25}, "sites": [["In", "4e", 0.2805, 0.0875, 0.7583], ["Pa", "2a", 0, 0, 0], ["Br", "4e", 0.1604, 0.0154, 0.258], ["Br", "4e", 0.2327, 0.7024, 0.0465], ["Br", "4e", 0.3565, 0.1876, 0.0434]], "relaxed_in": "r²SCAN+rVV10", "starting_structure": "a calculated one from the Alexandria database"}, "ground_state": {"method": "r²SCAN+rVV10", "program": "our DFT code", "energy_above_hull_meV_per_atom": 0, "magnetic_order": "ferromagnetic", "kind_of_order_is_decided_in_this_method": false}, "notes_on_the_results": {"notes": ["The remaining notes are on the crystal's structure and ground state.", "The crystal's relaxation moved far from the starting structure.", "The ground state's moments on protactinium are the spins alone, without the orbital moments that spin–orbit coupling brings. The real moments on protactinium, and their order, may be quite different, or they may vanish.", "The magnetic order is undecided, since the lowest states are too close to rank with confidence. The spins lie 7.4 Å or more apart and hardly couple, so they would be paramagnetic at all but the lowest temperatures.", "The gap depends on the order: in r²SCAN+rVV10 and on the same k-points, another state, with opposed spins and no net moment, has a gap that is 0.06 eV wider."]}, "run_times": {"this_property": ["Our DFT code, r²SCAN+rVV10 single point with Bader charges (18 atoms, 72 k-points, spin-polarised): 74 s on 16 vCPUs (Intel Xeon)."]}}